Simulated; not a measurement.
{"material": "amorphous Si₆₈B₃₂ oxide", "family": "silicate glasses and oxynitrides", "design": {"base": "Si", "second": "B", "second_percent": 32, "third": null, "third_percent": 0, "fourth": null, "fourth_percent": 0, "nitrogen": 0}, "nominal_atomic_percent": {"B": 11.27, "O": 64.79, "Si": 23.94}, "method": "One cell of this glass, which learned potentials quenched from the melt and DFT then relaxed. One cell's values scatter about the glass's. Springs kept the hot anions from pairing. So fast a quench leaves more disorder than a real glass has, and the composition may really crystallise or unmix. VASP then calculated the cells in r²SCAN+rVV10 at one k-point, without spin. A learned potential proposes how the ions follow a strain or a field, and directions in which it slides are pinned. That can leave one cell's modulus a fifth too high. The moduli are Voigt's averages, an upper bound. Neighbours are counted within 1.32 times the cation's usual distance to its three nearest anions, and their means are over the cations. The mean bond length averages each kind of bond's median. The formation energy is from the elements' crystals and molecules, with no correction. The electrons' responses are plain r²SCAN's. The spectrum is of independent electrons on a finer mesh, with the empty bands raised by HSE06's shift. Tauc's line is fitted where α is 30,000 to 200,000 per cm, and no gap is given where it ends well below the cells' lowest transitions. The index is at 633 nm, from ε∞ in a finite field, with that spectrum's dispersion.", "check_against_measurements": {"summary": "Against measurements on dense films and bulk glasses of oxides and oxynitrides, this method's mean error, and its root-mean-square error in a change, were: density 1% low and 5% (45 cases); Young's modulus 18% low and 21% (29 cases); index 1% high and 3% (34 cases); dielectric constant κ 3% low and 37% (76 cases); Tauc gap 13% low and 23% (31 cases, and 1 with no value). Over amorphous materials of all sorts, they were 1% high and 2% for 50 bond lengths, and 1% high and 13% for 53 coordination numbers. No formation energy or thermal conductivity was compared.", "properties": {"density": {"bar": "met", "least_change_taken_as_resolved": "12%"}, "Young's modulus": {"bar": "missed, with an error in a change of 21% (23% among films), against a bar of 11% and 64% for predicting no change", "least_change_taken_as_resolved": "26%"}, "refractive index": {"bar": "missed, with an error in a change of 4.1% among films, against a bar of 3.5% and 19% for predicting no change", "least_change_taken_as_resolved": "7%"}, "dielectric constant κ": {"bar": "missed, with an error in a change of 37% (45% among films), against a bar of 15% and 90% for predicting no change", "least_change_taken_as_resolved": "57%"}, "Tauc gap": {"bar": "missed, with an error in a change of 23%, against a bar of 9% and 39% for predicting no change", "least_change_taken_as_resolved": "26%"}, "mean bond length": {"bar": "missed, with an error in a change of 2.7% among films, against a bar of 2% and 22% for predicting no change", "least_change_taken_as_resolved": "4%"}, "mean coordination number": {"bar": "missed, with an error in a change of 13% (15% among films), against a bar of 10% and 69% for predicting no change", "least_change_taken_as_resolved": "17%"}}}, "atoms_in_the_cell": {"B": 10, "O": 63, "Si": 24}, "density_g_per_cm3": 2.083, "youngs_modulus_gpa": 41.664, "mean_coordination": 3.706, "mean_bond_length_angstrom": 1.561, "formation_energy_ev_per_atom": -2.819, "static_dielectric_constant": 3.446, "refractive_index": 1.447, "tauc_gap_ev": 8.261, "bulk_modulus_gpa": 26.184, "shear_modulus_gpa": 16.871, "electronic_dielectric_constant": 2.073, "hse06_gap_between_levels_at_gamma_ev": 7.227, "failures": [], "structure_from_the_learned_potential": {"cubic_cell_side_angstrom": 11.276, "positions_angstrom": {"B": [[4.488, 4.202, 2.029], [5.742, 7.612, 2.962], [0.934, 5.803, 2.036], [6.721, 6.589, 6.58], [5.113, 0.951, 10.734], [1.671, 1.47, 8.208], [2.554, 5.325, 6.299], [11.104, 10.243, 1.242], [4.22, 7.89, 2.019], [0.573, 6.552, 6.048]], "O": [[5.06, 7.907, 7.878], [8.276, 2.944, 5.748], [7.245, 7.827, 9.239], [11.203, 8.903, 4.312], [7.97, 2.95, 3.218], [1.924, 10.114, 5.597], [5.178, 0.299, 9.536], [7.457, 3.061, 0.673], [3.285, 6.204, 7.034], [10.819, 9.987, 6.709], [6.486, 10.141, 7.877], [8.559, 0.828, 1.558], [3.864, 8.408, 5.593], [4.381, 10.944, 4.979], [1.409, 8.053, 10.583], [8.9, 3.018, 8.645], [5.694, 3.853, 2.547], [0.805, 2.535, 8.158], [5.62, 6.433, 5.769], [10.674, 2.097, 10.307], [4.726, 6.702, 2.596], [10.966, 4.548, 9.323], [6.893, 5.705, 7.622], [1.19, 5.385, 6.381], [1.608, 5.89, 0.857], [0.92, 10.568, 0.422], [0.772, 6.961, 2.766], [6.088, 0.806, 0.409], [0.418, 4.617, 2.447], [6.94, 7.39, 3.491], [3.387, 4.0, 2.812], [6.045, 5.659, 10.183], [10.419, 3.837, 4.642], [11.114, 9.691, 9.315], [10.689, 10.89, 2.345], [6.511, 1.246, 4.64], [7.867, 5.308, 2.129], [4.377, 4.613, 0.737], [3.87, 10.347, 7.457], [9.088, 0.862, 4.14], [1.513, 2.851, 4.12], [9.444, 7.185, 3.086], [9.592, 4.881, 7.008], [8.198, 1.103, 10.269], [8.271, 5.455, 4.781], [10.712, 2.215, 2.567], [10.512, 9.111, 0.666], [1.818, 3.2, 10.483], [5.351, 1.125, 6.95], [0.998, 7.787, 6.467], [8.626, 5.543, 9.481], [5.187, 8.798, 2.458], [1.227, 0.209, 8.019], [4.126, 3.994, 9.507], [4.055, 2.217, 4.765], [10.856, 6.477, 5.114], [9.829, 0.52, 8.321], [2.959, 1.721, 8.611], [3.182, 8.062, 1.202], [4.077, 1.81, 10.993], [7.327, 7.85, 6.641], [3.505, 6.446, 10.404], [3.168, 4.493, 5.432]], "Si": [[7.236, 3.816, 2.091], [3.258, 2.685, 9.901], [4.535, 5.198, 10.524], [9.505, 4.521, 8.586], [7.937, 1.963, 4.499], [10.866, 7.41, 3.781], [0.592, 9.215, 5.758], [0.127, 3.381, 3.451], [2.414, 7.094, 0.129], [11.042, 10.761, 8.102], [8.131, 6.301, 3.39], [5.067, 1.099, 5.332], [4.418, 7.224, 6.547], [9.394, 1.666, 9.372], [7.578, 1.44, 0.44], [9.763, 0.901, 2.651], [5.189, 11.155, 7.987], [0.445, 3.157, 9.635], [7.185, 6.189, 9.17], [3.043, 3.37, 4.272], [9.171, 4.306, 5.548], [3.5, 9.96, 5.912], [0.4, 9.289, 10.761], [6.576, 8.543, 7.933]]}}, "structure_relaxed_by_dft": {"cubic_cell_side_angstrom": 11.258, "positions_angstrom": {"B": [[4.48, 4.209, 2.034], [5.7, 7.604, 2.991], [0.928, 5.79, 2.008], [6.722, 6.553, 6.562], [5.108, 0.935, 10.724], [1.67, 1.448, 8.204], [2.538, 5.315, 6.304], [11.084, 10.224, 1.23], [4.18, 7.887, 2.035], [0.561, 6.546, 6.038]], "O": [[5.063, 7.892, 7.867], [8.271, 2.95, 5.752], [7.252, 7.819, 9.219], [11.193, 8.897, 4.286], [7.965, 2.949, 3.221], [1.93, 10.102, 5.58], [5.18, 0.28, 9.528], [7.444, 3.055, 0.678], [3.267, 6.199, 7.042], [10.792, 9.99, 6.675], [6.489, 10.125, 7.845], [8.545, 0.82, 1.561], [3.862, 8.382, 5.583], [4.4, 10.915, 4.978], [1.41, 8.041, 10.536], [8.892, 3.033, 8.63], [5.689, 3.865, 2.554], [0.804, 2.517, 8.147], [5.604, 6.39, 5.771], [10.653, 2.103, 10.294], [4.697, 6.686, 2.59], [10.975, 4.551, 9.303], [6.903, 5.686, 7.617], [1.17, 5.375, 6.386], [1.61, 5.879, 0.831], [0.89, 10.565, 0.371], [0.755, 6.951, 2.733], [6.078, 0.789, 0.427], [0.417, 4.605, 2.425], [6.906, 7.381, 3.498], [3.381, 4.008, 2.821], [6.056, 5.644, 10.174], [10.396, 3.845, 4.617], [11.042, 9.651, 9.285], [10.676, 10.867, 2.338], [6.507, 1.25, 4.631], [7.863, 5.305, 2.133], [4.372, 4.604, 0.735], [3.867, 10.324, 7.451], [9.085, 0.862, 4.145], [1.506, 2.848, 4.115], [9.411, 7.197, 3.08], [9.597, 4.898, 6.994], [8.176, 1.113, 10.252], [8.248, 5.468, 4.791], [10.691, 2.21, 2.553], [10.506, 9.064, 0.674], [1.828, 3.189, 10.466], [5.347, 1.13, 6.946], [0.982, 7.784, 6.452], [8.643, 5.551, 9.478], [5.115, 8.8, 2.536], [1.22, 0.184, 8.041], [4.14, 3.979, 9.483], [4.04, 2.206, 4.766], [10.839, 6.469, 5.084], [9.807, 0.529, 8.306], [2.964, 1.71, 8.592], [3.17, 8.056, 1.183], [4.073, 1.799, 10.977], [7.317, 7.823, 6.615], [3.517, 6.435, 10.372], [3.154, 4.487, 5.434]], "Si": [[7.228, 3.815, 2.095], [3.265, 2.676, 9.88], [4.543, 5.182, 10.505], [9.512, 4.532, 8.571], [7.934, 1.965, 4.504], [10.843, 7.408, 3.756], [0.59, 9.214, 5.735], [0.127, 3.376, 3.434], [2.416, 7.084, 0.103], [11.007, 10.737, 8.085], [8.107, 6.306, 3.391], [5.066, 1.1, 5.327], [4.411, 7.201, 6.546], [9.373, 1.675, 9.357], [7.563, 1.433, 0.448], [9.75, 0.893, 2.651], [5.189, 11.136, 7.976], [0.454, 3.152, 9.621], [7.195, 6.179, 9.164], [3.036, 3.366, 4.274], [9.162, 4.314, 5.541], [3.505, 9.936, 5.902], [0.379, 9.258, 10.722], [6.58, 8.528, 7.911]]}}, "run_times": ["melt and quench on the learned potential PET-MAD-S 1.6, 6 runs (97 to 102 atoms): 2,838 to 7,536 s each on 4 vCPUs (AMD EPYC, Intel Xeon).", "r²SCAN+rVV10 relaxation in VASP, 6 runs (97 to 102 atoms): 224 to 1,117 s each on 16 vCPUs (AMD EPYC, Intel Xeon).", "r²SCAN response to a field in VASP, 4 runs (97 to 102 atoms): 716 to 1,279 s each on 16 vCPUs (AMD EPYC, Intel Xeon).", "r²SCAN+rVV10 force constants in VASP, 4 runs (97 to 102 atoms): 377 to 779 s each on 16 vCPUs (AMD EPYC, Intel Xeon).", "r²SCAN+rVV10 elastic constants in VASP, 6 runs (97 to 102 atoms): 709 to 1,104 s each on 16 vCPUs (AMD EPYC, Intel Xeon).", "HSE06 levels in VASP, 4 runs (97 to 102 atoms): 144 to 156 s each on 16 vCPUs (AMD EPYC, Intel Xeon).", "r²SCAN optical spectrum in VASP, 4 runs (97 to 102 atoms): 311 to 654 s each on 16 vCPUs (AMD EPYC, Intel Xeon).", "r²SCAN response to a field in VASP (again, by damped steps, as the Born charges had missed their sum rule) (102 atoms): 1,024 s on 16 vCPUs (Intel Xeon)."]}